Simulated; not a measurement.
{"material": "amorphous La₂Si₂O₇", "defect": "Ba in place of La", "method": "These results are calculated by density functional theory, in the hybrid HSE06 unless a key names another functional. The film is modelled by 6 periodic cells, with no surface, which were chosen from 8 for a low energy, a wide gap and few dangling bonds. First the learned potential PET-MAD-S 1.6 quenched them from the melt at about 70 K/ps, with springs to keep hot anions from pairing. r²SCAN then aged each by keeping whichever of over 100 local disturbances lowered it, and r²SCAN+rVV10 relaxed it to zero stress. Plain r²SCAN then relaxed its atoms once more. Each site is a random La atom of a cell. The film only relaxes about the defect, and isn't melted or annealed with it, so an impurity that was there during growth may be bonded otherwise. Our plane-wave PAW DFT code relaxed each charge at fixed volume and spin, first in r²SCAN (500 eV) from distorted starts and from the neighbouring charges' structures, and then in HSE06 (450 eV) from the best of those, at Γ. Spin–orbit coupling and zero-point motion are left out. Charged cells have Kumagai and Oba's correction, and vertical levels that of Gake et al., both in our own code, with the film's dielectric constants from perturbation theory in r²SCAN, at Γ in one to three of its cells.", "known_error": "In our tests, mostly on vacancies, H and main-group guests in oxides and nitrides, a site's thermodynamic level in HSE06 moved by 0.05 eV in VASP at the same structures (root mean square), by 0.2 in a cell four times as large, and by 0.2 with 60% more starts, which moved a mean of six sites by 0.1. Most hardly moved, and a few by 1 eV or more. Those starts moved HSE06's vertical levels by 0.4 eV, and formation energies in both HSE06 and r²SCAN by 0.2, apart from two sites in Si₃N₄. Where we compared them, HSE06's gaps of such cells lay from about 1.5 eV under measured ones (SiO₂ and AlN) to about 1 over (Nb₂O₅), so whether a level near an edge is in a real film's gap isn't settled.", "check_against_measurements": "In HSE06, eleven vertical levels in amorphous oxides were 0.9 eV from measured absorption, photoemission and detrapping energies (root mean square), which misses our bar of 0.6, though an absorption also has the attraction that these leave out. The error in a change was 1.2 eV, against 2.1 for predicting none. HSE06's thermodynamic levels in two silicate glasses failed against redox potentials in melts: under 80% of pairs were in order, and changes were worse than predicting none. A melt compensates each charge and these cells don't, and the errors follow the defect's charge, by about 1 eV for each unit.", "definitions": "A level is the Fermi level at which two relaxed charges are equal in energy, whatever barrier lies between them. A vertical level keeps the atoms of its first charge, and has no attraction between electron and hole. Each method's edges are its own highest filled and lowest empty levels of the same cell with nothing added. They can be tail states, and they and the film's own traps can lie on the miscoordinated atoms that a fast quench leaves. U is the level at which a charge gains an electron less that at which it loses one. It is given only at sites where every carrier is on or beside the defect, and the spin on the Ba changes in both steps with no bond between anions made or broken, so its mean needn't be the difference of the mean levels. A carrier counts as spread if under about half of it lies in a sphere of 15 atoms' volume. So small a cell can't hold a shallow, hydrogen-like state. A state with no unpaired electron is spin-restricted. Each method has its own state of each charge, which is the lowest that it found, except that one with a spread carrier has to be 0.7 eV lower to count, and one with a carrier trapped elsewhere 0.5 eV. Charges that weren't tried can be lower, as the film itself can trap further carriers. A bond is any contact within 0.45 Å of the covalent radii's sum that no third atom bridges at over 80°. Formation energies have the Fermi level at the method's own valence edge, and exchange atoms with bcc Ba and double hcp La. They leave out what the glass itself gained, where undoing the defect shows a gain. If the Ba held all the change, its formal valence would be the charge plus 3. An atom's spin or share is that in its Voronoi cell.", "charges_tried": ["0", "−1"], "site": "4 of 6", "place_angstrom": [11.24, 1.86, 6.17], "bonds_of_the_La_that_was_there_in_r2scan": "O at 2.34, O at 2.41, O at 2.42, O at 2.50, O at 2.54, O at 2.62, O at 2.97, O at 3.10 Å", "the_host_cells_atoms_by_number_of_bonds_in_r2scan": {"La": {"7": 9, "8": 11}, "O": {"2": 6, "3": 37, "4": 27}, "Si": {"4": 20}}, "structure_before_relaxing_made_from_the_r2scan_host": {"lattice_angstrom": [[11.594, 0.433, 0.045], [0.423, 11.785, 0.27], [0.039, 0.266, 11.547]], "positions_angstrom": {"La1": [11.69, 1.93, 10.13], "La2": [5.4, 6.69, 3.81], "La3": [5.54, 3.78, 9.03], "La4": [1.68, 7.11, 2.46], "La5": [2.42, 5.55, 10.55], "La6": [10.77, 10.12, 4.49], "La7": [8.14, 5.8, 6.64], "La8": [7.86, 1.91, 0.59], "La9": [6.94, 9.87, 1.71], "La10": [2.31, 8.51, 5.87], "La11": [8.22, 9.17, 9.61], "La12": [11.23, 7.42, 8.13], "La13": [4.3, 11.31, -0.35], "La14": [8.88, 5.69, 10.52], "La15": [5.72, 9.76, 6.34], "La16": [9.52, 6.13, 2.95], "La17": [7.69, 0.69, 6.08], "La18": [2.5, 3.75, 3.77], "La19": [3.79, 1.37, 6.9], "O20": [11.83, 5.57, 4.06], "O21": [1.17, 5.06, 8.59], "O22": [5.04, 6.18, 0.65], "O23": [7.42, 1.89, 9.53], "O24": [5.51, 12.78, 9.32], "O25": [6.96, 2.61, 4.5], "O26": [6.04, 2.8, 6.89], "O27": [5.96, 5.86, 8.06], "O28": [0.39, 9.15, 11.38], "O29": [3.55, 8.46, 3.29], "O30": [6.94, 7.68, 5.48], "O31": [5.33, 1.5, 0.43], "O32": [8.02, 8.3, 3.1], "O33": [1.81, 0.94, 11.66], "O34": [9.4, 1.95, 4.73], "O35": [0.67, 3.67, 10.91], "O36": [2.05, 1.39, 5.09], "O37": [5.17, 3.83, 1.8], "O38": [0.91, 8.43, 4.11], "O39": [6.08, 4.99, 5.26], "O40": [8.93, 7.01, 8.53], "O41": [1.37, 4.0, 6.07], "O42": [10.89, 7.77, 1.8], "O43": [10.59, 5.49, 6.58], "O44": [0.71, 11.15, 8.43], "O45": [10.34, 11.55, 6.72], "O46": [8.82, 4.54, 4.57], "O47": [3.11, 2.29, 1.72], "O48": [8.54, 3.02, 2.39], "O49": [0.53, 2.5, 1.81], "O50": [6.31, 8.57, 8.31], "O51": [4.29, 7.69, 7.0], "O52": [1.46, 4.9, 1.29], "O53": [5.73, 9.53, 3.85], "O54": [9.49, 2.04, 7.83], "O55": [4.49, 10.74, 1.95], "O56": [4.0, 3.8, 10.99], "O57": [3.32, 5.77, 3.69], "O58": [3.26, 3.56, 8.01], "O59": [9.45, 9.68, 0.51], "O60": [6.91, 4.52, 11.41], "O61": [11.02, 10.83, 2.35], "O62": [8.01, 4.22, 8.55], "O63": [0.96, 11.17, 5.2], "O64": [8.16, 10.04, 5.28], "O65": [7.0, 11.34, 10.95], "O66": [2.44, 0.51, 9.03], "O67": [9.53, 3.19, 10.31], "O68": [7.12, 7.39, 10.9], "O69": [3.52, 10.73, 4.56], "O70": [10.12, 7.74, 10.82], "O71": [5.87, 11.94, 6.24], "O72": [5.31, 8.88, 0.04], "O73": [7.66, 11.35, 8.43], "O74": [1.63, 0.33, 2.7], "O75": [1.45, 7.59, 9.46], "O76": [4.32, 2.97, 4.97], "O77": [2.56, 7.76, 11.76], "O78": [3.18, 10.48, 7.41], "O79": [0.26, 9.03, 6.87], "O80": [9.88, 0.77, 11.46], "O81": [1.09, 6.57, 6.18], "O82": [2.54, 9.91, 10.04], "O83": [10.27, 9.83, 8.85], "O84": [8.49, 11.58, 1.96], "O85": [7.05, 5.7, 2.22], "O86": [4.61, 7.21, 9.77], "O87": [10.37, 4.9, 1.03], "O88": [0.79, 2.45, 7.99], "O89": [9.53, 7.72, 5.08], "Si90": [0.27, 3.86, 0.87], "Si91": [10.62, 8.49, 0.39], "Si92": [7.01, 12.23, 9.6], "Si93": [9.93, 11.14, 1.26], "Si94": [1.67, 3.8, 7.73], "Si95": [8.14, 8.49, 4.73], "Si96": [11.13, 10.62, 7.77], "Si97": [1.75, 8.6, 10.66], "Si98": [2.35, 10.9, 8.71], "Si99": [4.25, 9.9, 3.3], "Si100": [8.48, 3.08, 3.99], "Si101": [5.8, 3.42, 5.39], "Si102": [5.27, 7.3, 8.23], "Si103": [6.13, 5.0, 1.11], "Si104": [5.52, 7.63, 11.11], "Si105": [1.83, 0.02, 4.26], "Si106": [8.7, 2.83, 8.96], "Si107": [11.91, 5.7, 5.68], "Si108": [1.73, 1.4, 1.53], "Si109": [4.41, 2.76, 0.8], "Ba110": [11.24, 1.86, 6.17]}}, "gap_in_hse06_ev": 5.71, "gap_in_r2scan_ev": 4.49, "levels": [{"charges": "0/−1", "above_valence_edge_in_hse06_ev": 1.5, "below_conduction_edge_in_hse06_ev": 4.21, "above_valence_edge_in_r2scan_ev": 0.69, "notes_on_hse06": ["Here a carrier lies mainly on the film's atoms beyond the defect's first neighbours at charge 0, in a trap that the film has anyway or that the defect made."]}], "states_in_hse06": [{"charge": "0", "unpaired_electrons": 1, "carriers": "some trapped elsewhere in the film", "lowest_of_the_charges_tried_at_fermi_levels": "below 1.50 eV", "formation_energy_in_r2scan_ev": 3.11, "bonds_of_the_added_Ba": "O at 2.57, O at 2.59, O at 2.69, O at 2.77, O at 2.86, O at 2.93, O at 3.02, O at 3.07 Å", "atoms_with_most_spin": [{"atom": "O38", "spin": 0.9, "from_the_added_atom_angstrom": 5.8, "bonds": "La at 2.44, La at 2.44, La at 2.47 Å"}], "other_minima": [{"uncorrected_energy_over_this_in_hse06_ev": 1.27, "unpaired_electrons": 1, "carriers": "on or beside the defect"}], "unpaired_electrons_tried_in_either_method": [1], "starts": {"HSE06": 3, "r²SCAN": 9}, "largest_force_ev_per_angstrom": 0.021, "relaxed_positions_of_atoms_that_moved_over_0.15_angstrom": {"La6": [10.56, 10.77, 4.47], "La8": [7.8, 1.75, 0.52], "La10": [2.24, 8.76, 5.84], "La16": [9.49, 5.89, 2.99], "La17": [7.71, 0.8, 6.31], "O21": [1.41, 5.21, 8.57], "O28": [0.37, 9.08, 11.51], "O29": [2.92, 8.86, 3.3], "O32": [7.91, 8.11, 3.07], "O34": [9.23, 1.38, 4.4], "O38": [0.42, 8.39, 4.23], "O39": [6.28, 4.92, 5.19], "O41": [1.56, 4.18, 6.09], "O42": [10.81, 7.6, 1.8], "O44": [0.65, 11.16, 8.63], "O46": [9.11, 4.05, 4.59], "O48": [8.41, 2.91, 2.3], "O53": [5.45, 9.16, 3.8], "O54": [9.28, 2.16, 7.71], "O63": [1.13, 11.0, 5.12], "O64": [8.27, 9.86, 5.13], "O65": [7.0, 11.44, 11.09], "O68": [7.17, 7.26, 10.81], "O69": [3.71, 10.93, 4.58], "O71": [5.94, 11.88, 6.36], "O72": [5.47, 8.82, 0.03], "O73": [7.7, 11.3, 8.57], "O79": [0.35, 9.09, 7.03], "O81": [1.04, 6.75, 6.05], "O88": [0.85, 2.62, 8.06], "O89": [9.41, 7.32, 5.02], "Si94": [1.8, 3.89, 7.75], "Si95": [8.18, 8.31, 4.67], "Si100": [8.47, 2.74, 3.87], "Ba110": [11.12, 2.52, 5.95]}}, {"charge": "−1", "unpaired_electrons": 0, "lowest_of_the_charges_tried_at_fermi_levels": "above 1.50 eV", "formation_energy_in_r2scan_ev": 3.79, "correction_included_in_hse06_ev": 0.14, "bonds_of_the_added_Ba": "O at 2.57, O at 2.58, O at 2.62, O at 2.78, O at 2.85, O at 2.95, O at 2.96 Å", "unpaired_electrons_tried_in_either_method": [0], "starts": {"HSE06": 1, "r²SCAN": 7}, "largest_force_ev_per_angstrom": 0.018, "relaxed_positions_of_atoms_that_moved_over_0.15_angstrom": {"La6": [10.77, 10.33, 4.52], "La10": [2.27, 8.65, 5.84], "O21": [1.33, 5.15, 8.62], "O34": [9.22, 1.58, 4.43], "O46": [8.99, 4.26, 4.58], "O48": [8.37, 3.03, 2.3], "O54": [9.23, 2.12, 7.67], "O63": [1.1, 11.07, 5.19], "O88": [0.82, 2.56, 8.1], "O89": [9.47, 7.49, 5.07], "Si100": [8.43, 2.89, 3.89], "Ba110": [11.17, 2.26, 5.96]}}]}